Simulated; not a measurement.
{"material": "I4/mmm MoSi₂(001) on I4/m XeIF₇(001)", "family": "metals on semiconductors and insulators", "design": {"substrate": "XeIF7", "film": "MoSi2", "fit": 1}, "method": "One abrupt interface between two stoichiometric slabs in vacuum, at 0 K, with the film strained to the substrate. Indices are on the axes of each space group's standard setting. Each crystal was relaxed beforehand in r²SCAN+rVV10 in VASP. The learned potential PET-MAD ranked its faces and endings, and with D3 chose the arrangement, and but for magnetic metals and some other magnets set the film's thinning and inner displacements and each slab's far face, which DFT holds as they are. r²SCAN+rVV10 in our DFT code (PAW, 480 eV, dipole correction) relaxed up to 6 Å on each side of the interface, and the same atoms of each slab alone, for up to three pairs of endings. The values are those of the pair with the highest work of separation less the cost of its two cuts, which is the potential's less what the bare slabs gain in DFT. Band edges are those of the unstrained bulk crystals in HSE06, plus any spin–orbit shift from r²SCAN in VASP, lined up by the atoms' potentials in each slab's middle, and followed to the interface along any field there.", "check_against_measurements": {"summary": "The barriers were compared with published measurements on 249 pairs, whatever face was measured and with a pair's two barriers related by its measured gap, and were 0.45 eV off for electrons and 0.53 for holes (root mean square), with the largest misses on wide gaps. Their differences between two substrates under one metal beat predicting none, though for electrons only narrowly without the gaps of over 5 eV, but those between two metals on one substrate didn't: they were 0.44 eV off against 0.38, though 70% of those measured at 0.2 eV or more had the right sign. The works were compared with those of 62 pairs, mostly from liquid drops on ceramics or glass and then raised by 28% (the median by which the solid metals' calculated surface energies exceed their liquids' measured surface tensions), and were 0.76 J/m² too high on average, most of all on nitrides, SiC and diamond, and their differences were worse than predicting none (1.04 against 0.54 J/m²). The dipole is unchecked. Where two metals' barriers were calculated to differ by 0.65 eV or more, the measured difference was typically a third of that, so a ranking of metals is the calculation's, and may not hold in real contacts. The 25 electron barriers that were calculated at 0.6 eV or less, with 1.5 eV or more for holes, were 0.5 eV too low on average. About a fifth of the library was added after this comparison: most of its magnets, ordered alloys and semimetals, every crystal of over 24 atoms, and those with Pr, Nd or a noble gas. Eleven electron barriers with those metals, seven of them Cr's, were then 0.77 eV off, or 0.43 without Cr on BN, which was 2.2 eV too low. Three more were stopped unfinished.", "properties": {"electron barrier": {"bar": "missed, with an error in a change of substrate of 0.63 eV, against a bar of 0.40 and 1.31 for predicting no change", "least_change_taken_as_resolved": "0.65 eV"}, "hole barrier": {"bar": "missed, with an error in a change of substrate of 0.80 eV, against a bar of 0.40 and 1.71 for predicting no change", "least_change_taken_as_resolved": "0.8 eV"}}, "failed": {"a barrier's change between two metals on one substrate": "an error of 0.44 eV, against a bar of 0.40 and 0.38 for predicting no change", "work of separation": "an error in a change of 1.04 J/m², against a bar of 0.45 and 0.54 for predicting no change"}}, "known_limit": "Against measurements of liquid metals on crystals with a gap, this method's works of separation did worse than predicting no change. They are those of ideal, clean faces, and can be many times the measured ones, above all on diamond, SiC and nitrides. Our DFT code often warns that a k-mesh, which is shifted off Γ, lacks the crystal's symmetry. For 107 bulk crystals with that warning, the HSE06 gaps were within 0.1 eV of VASP's. Its effect on the slabs is untested.", "warnings": ["Nothing tests how far the two crystals would react in time, or whether this interface could be grown. Other faces, endings or oxygen contents can give very different values."], "caution": "Some of these results are doubtful; see the notes after them.", "substrate": {"formula": "XeIF7", "space_group": "I4/m", "lattice_lengths_A": [7.415, 7.415, 10.536], "face": "(001)", "cells_in_the_ending": 1, "outer_planes_before_relaxing": "F, F₄ at 1.5 Å, I at 1.8 Å", "on_the_relaxed_bare_face": "each element's outermost atom lies at a depth of 0.0 Å for F, 1.8 Å for I and 4.1 Å for Xe", "hse06_gap_eV": 4.69, "r2scan_rvv10_gap_without_spin_orbit_coupling_eV": 3.56, "spin_orbit_coupling_included": true, "bare_ionisation_energy_eV": 10.29, "bare_electron_affinity_eV": 5.6}, "film": {"formula": "MoSi2", "space_group": "I4/mmm", "lattice_lengths_A": [3.198, 3.198, 7.817], "face": "(001)", "cells_in_the_ending": 1, "outer_planes_before_relaxing": "Si, Mo at 1.3 Å, Si at 2.6 Å", "on_the_relaxed_bare_face": "each element's outermost atom lies at a depth of 0.0 Å for Si and 1.1 Å for Mo", "note": "The lattice lengths are the unstrained crystal's, and the bare levels the strained film's.", "bare_work_function_eV": 4.67}, "fit": "5 cells of MoSi₂(001) on 1 of XeIF₇(001), with [2-10] along [100], in 55.0 Å² and 117 atoms; the film is strained by +3.7% and +3.7% in the plane and −0.6% along its normal", "values": {"electron_barrier_eV": 1.66, "hole_barrier_eV": 3.03, "work_of_separation_J_per_m2": 3.59, "shortest_distance_across_A": 1.6, "interface_dipole_eV": -2.59}, "standard_errors": {}, "definitions": {"electron_barrier_eV": "The substrate's conduction edge less the Fermi level.", "hole_barrier_eV": "The Fermi level less the substrate's valence edge.", "work_of_separation_J_per_m2": "The energy to part the interface into two relaxed slabs, with the film still strained.", "shortest_distance_across_A": "The shortest distance between an atom of the substrate and one of the film.", "interface_dipole_eV": "How far joining raises the film's levels against the substrate's, from where a common vacuum level puts them."}, "search": ["the learned potential PET-MAD, with D3's dispersion, relaxed 32 placings, and has a work of separation of 1.56 J/m² for this one", "XeIF₇ ends, before relaxing and in one cell of its face, in F, F₄ at 1.5 Å, I at 1.8 Å", "MoSi₂ ends, before relaxing and in one cell of its face, in Si, Mo at 1.3 Å, Si at 2.6 Å"], "other_endings": [], "bonding": "shortest distance across 1.60 Å (Si–F, the film's atom first); contacts within 1.17 times their covalent radii and 0.7 Å of both atoms' shortest: Si–F 9.1 per nm² at 1.60–1.67 Å, Si–I 1.8 per nm² at 2.42 Å", "structure": {"cell_A": [[7.415, 0.0, 0.0], [0.0, 7.415, 0.0], [0.0, 0.0, 48.0]], "symbols": "F F F F F I Xe Xe F F F F F I F F F F F F F F I F Xe Xe F F F F F I F F F F F F F F I F Xe Xe F F F F F I F F F F F F F F I F Xe Xe F F F F I F F F F F Si Mo Si Si Mo Si Si Mo Si Si Mo Si Si Mo Si Si Mo Si Si Mo Si Si Mo Si Si Mo Si Si Mo Si Si Mo Si Si Mo Si Si Mo Si Si Mo Si Si Mo Si", "substrate_atoms": 72, "positions_from_the_learned_potential_A": [[3.73, 3.7, 6.6], [1.91, 4.25, 8.15], [4.26, 5.51, 8.17], [5.54, 3.15, 8.17], [3.18, 1.88, 8.15], [3.72, 3.7, 8.45], [0.02, 3.71, 10.75], [3.72, 7.41, 10.76], [5.58, 4.51, 10.74], [1.89, 2.91, 10.74], [4.52, 1.86, 10.75], [2.92, 5.56, 10.74], [0.01, 7.41, 11.97], [3.71, 3.71, 12.95], [5.53, 3.22, 13.27], [3.23, 1.89, 13.26], [1.89, 4.19, 13.26], [4.19, 5.53, 13.28], [5.6, 0.48, 13.51], [0.47, 1.82, 13.51], [1.83, 6.95, 13.52], [6.93, 5.59, 13.52], [0.0, 0.0, 13.85], [3.71, 3.71, 14.81], [3.71, 0.0, 16.04], [0.0, 3.71, 16.04], [1.83, 0.79, 16.04], [5.59, 6.63, 16.04], [0.79, 5.59, 16.04], [6.63, 1.83, 16.04], [3.71, 3.71, 17.28], [0.0, 0.0, 18.24], [1.81, 6.94, 18.57], [6.94, 5.61, 18.57], [5.61, 0.48, 18.57], [0.48, 1.81, 18.57], [1.9, 4.19, 18.79], [4.19, 5.52, 18.79], [5.52, 3.23, 18.79], [3.23, 1.9, 18.79], [3.71, 3.71, 19.12], [0.0, 0.0, 20.08], [0.0, 3.71, 21.31], [3.71, 0.0, 21.31], [5.54, 4.5, 21.31], [1.88, 2.92, 21.31], [4.5, 1.88, 21.31], [2.92, 5.54, 21.31], [0.0, 0.0, 22.55], [3.71, 3.71, 23.51], [5.53, 3.23, 23.83], [3.23, 1.89, 23.84], [1.89, 4.19, 23.87], [4.19, 5.52, 23.86], [5.59, 0.47, 24.09], [0.48, 1.85, 24.06], [1.83, 6.95, 24.1], [6.95, 5.61, 24.13], [0.01, 0.03, 24.4], [3.73, 3.69, 25.39], [3.66, 0.02, 26.62], [7.28, 3.73, 26.59], [1.83, 0.89, 26.54], [5.51, 6.55, 26.8], [0.68, 5.6, 26.88], [6.49, 1.88, 26.42], [7.29, 0.12, 28.68], [1.75, 7.05, 29.09], [4.33, 6.07, 29.72], [5.58, 1.07, 28.86], [0.57, 1.86, 29.24], [5.72, 3.46, 29.74], [1.27, 4.61, 41.4], [2.01, 6.84, 40.22], [1.27, 4.61, 38.95], [0.52, 2.39, 37.68], [1.26, 4.61, 36.41], [2.01, 6.83, 35.12], [1.27, 4.61, 33.86], [2.01, 6.83, 32.58], [1.26, 4.6, 31.42], [2.75, 1.64, 41.4], [3.49, 3.87, 40.22], [2.75, 1.65, 38.95], [2.01, 6.84, 37.68], [2.75, 1.65, 36.41], [3.49, 3.88, 35.13], [2.74, 1.64, 33.87], [3.48, 3.88, 32.6], [2.78, 1.65, 31.46], [5.72, 3.13, 41.4], [6.46, 5.35, 40.22], [5.72, 3.13, 38.95], [4.97, 0.9, 37.68], [5.71, 3.13, 36.41], [6.45, 5.35, 35.13], [5.71, 3.12, 33.86], [6.46, 5.34, 32.62], [5.69, 3.19, 31.33], [7.2, 0.16, 41.4], [0.53, 2.39, 40.22], [7.2, 0.16, 38.95], [6.45, 5.35, 37.68], [7.2, 0.16, 36.41], [0.51, 2.39, 35.12], [7.2, 0.17, 33.89], [0.5, 2.37, 32.58], [7.16, 0.09, 31.45], [4.24, 6.09, 41.4], [4.98, 0.9, 40.22], [4.23, 6.1, 38.95], [3.49, 3.87, 37.68], [4.23, 6.1, 36.41], [4.97, 0.9, 35.12], [4.24, 6.09, 33.86], [4.98, 0.91, 32.58], [4.26, 6.06, 31.33]], "relaxed_positions_A": [[3.73, 3.7, 6.6], [1.91, 4.25, 8.15], [4.26, 5.51, 8.17], [5.54, 3.15, 8.17], [3.18, 1.88, 8.15], [3.72, 3.7, 8.45], [0.02, 3.71, 10.75], [3.72, 7.41, 10.76], [5.58, 4.51, 10.74], [1.89, 2.91, 10.74], [4.52, 1.86, 10.75], [2.92, 5.56, 10.74], [0.01, 7.41, 11.97], [3.71, 3.71, 12.95], [5.53, 3.22, 13.27], [3.23, 1.89, 13.26], [1.89, 4.19, 13.26], [4.19, 5.53, 13.28], [5.6, 0.48, 13.51], [0.47, 1.82, 13.51], [1.83, 6.95, 13.52], [6.93, 5.59, 13.52], [0.0, 0.0, 13.85], [3.71, 3.71, 14.81], [3.71, 0.0, 16.04], [0.0, 3.71, 16.04], [1.83, 0.79, 16.04], [5.59, 6.63, 16.04], [0.79, 5.59, 16.04], [6.63, 1.83, 16.04], [3.71, 3.71, 17.28], [0.0, 0.0, 18.24], [1.81, 6.94, 18.57], [6.94, 5.61, 18.57], [5.61, 0.48, 18.57], [0.48, 1.81, 18.57], [1.9, 4.19, 18.79], [4.19, 5.52, 18.79], [5.52, 3.23, 18.79], [3.23, 1.9, 18.79], [3.71, 3.71, 19.12], [0.0, 0.0, 20.08], [0.0, 3.71, 21.31], [3.71, 0.0, 21.31], [5.54, 4.5, 21.31], [1.88, 2.92, 21.31], [4.5, 1.88, 21.31], [2.92, 5.54, 21.31], [0.0, 0.0, 22.55], [3.71, 3.71, 23.51], [5.52, 3.23, 23.83], [3.23, 1.9, 23.83], [1.9, 4.18, 23.84], [4.18, 5.52, 23.84], [5.6, 0.49, 24.04], [0.48, 1.83, 24.02], [1.8, 6.94, 24.06], [6.93, 5.63, 24.07], [-0.0, 0.03, 24.39], [3.71, 3.7, 25.36], [3.69, 0.05, 26.49], [7.38, 3.76, 26.5], [1.87, 0.94, 26.45], [5.49, 6.58, 26.53], [0.85, 5.57, 26.56], [6.49, 1.95, 26.42], [7.42, 0.34, 28.88], [1.16, 4.67, 29.75], [3.76, 4.89, 30.26], [4.4, -0.26, 29.81], [2.83, 2.01, 29.76], [5.77, 3.27, 29.74], [1.27, 4.8, 41.38], [2.01, 7.02, 40.2], [1.27, 4.8, 38.93], [0.53, 2.58, 37.66], [1.27, 4.8, 36.39], [2.01, 7.02, 35.11], [1.28, 4.78, 33.82], [2.04, 7.01, 32.55], [1.16, 4.87, 31.33], [2.76, 1.83, 41.38], [3.5, 4.06, 40.2], [2.76, 1.83, 38.93], [2.01, 7.02, 37.66], [2.75, 1.83, 36.39], [3.49, 4.07, 35.11], [2.79, 1.87, 33.83], [3.47, 4.04, 32.55], [2.71, 1.81, 31.34], [5.72, 3.32, 41.38], [6.46, 5.54, 40.2], [5.72, 3.32, 38.93], [4.98, 1.09, 37.66], [5.72, 3.32, 36.39], [6.46, 5.55, 35.11], [5.69, 3.3, 33.83], [6.41, 5.56, 32.56], [5.82, 3.35, 31.34], [7.21, 0.35, 41.38], [0.53, 2.58, 40.2], [7.21, 0.35, 38.93], [6.46, 5.54, 37.66], [7.2, 0.35, 36.39], [0.52, 2.57, 35.11], [7.2, 0.37, 33.8], [0.54, 2.57, 32.58], [7.26, 0.29, 31.29], [4.24, 6.28, 41.38], [4.98, 1.09, 40.2], [4.24, 6.28, 38.93], [3.49, 4.06, 37.66], [4.23, 6.28, 36.39], [4.98, 1.09, 35.11], [4.23, 6.29, 33.76], [5.01, 1.13, 32.56], [4.21, 6.25, 31.13]], "largest_force_eV_per_A": 0.143}, "notes_on_the_results": {"warnings": ["The joined cell has rearranged, moving an atom of F in XeIF₇ by 3.8 Å, and another search could end elsewhere.", "The crystals have begun to react or mix, and the values include that. These atoms have lost at least half of their shortest bonds to their own crystal, and are bonded to the other: 1 I of XeIF₇ (from F to Si) and 5 F of XeIF₇ (from I to Si).", "XeIF₇ relaxed to a volume 10% under that of the measured structure from which it started.", "This crystal is an adduct of XeF₂ and IF₅ molecules."]}, "run_times": ["structure search with the learned potential PET-MAD and D3 (117 atoms): 331 s on 16 vCPUs (AMD EPYC).", "r²SCAN+rVV10 potentials and edges of a bulk crystal in our DFT code (18 atoms): 9 s on 16 vCPUs (AMD EPYC).", "HSE06 band edges of a bulk crystal in our DFT code (18 atoms): 17 s on 16 vCPUs (AMD EPYC).", "r²SCAN+rVV10 relaxation of a slab in our DFT code, 3 runs (45 to 117 atoms): 44 to 567 s each on 16 vCPUs (Intel Xeon).", "r²SCAN+rVV10 single point of a slab in our DFT code, 3 runs (45 to 117 atoms): 30 to 268 s each on 16 vCPUs (Intel Xeon)."]}